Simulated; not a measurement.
{"formula": "MnCo", "space_group": "Pm-3m", "property": "surface energy and work function", "of": {"face": "(1 1 0)", "termination": "MnCo, with MnCo at 2.01 Å beneath it as cut"}, "method": {"name": "r²SCAN on a slab", "program": "dft", "known_error": "In our r²SCAN tests on four faces of Fe and Ni, work functions were 0.25 to 1.0 eV too low, and Fe's mean surface energy matched measurement; other magnets' are untested."}, "notes": ["The slab was started in the crystal's magnetic order, and no other was tried at the face.", "The surface stress is rough: in our test on one face of a metal, it went from 0.8 to 1.9 N/m with the mesh and the thickness.", "The moments are sizes, for each element's outermost atoms, however deep those lie. Each is within a sphere whose radius is about 0.4 of its atom's shortest bond, so a change in that bond at the face changes the value by that alone.", "The cut breaks 35.0 Mn–Co (2.46 Å), 17.5 Co–Co (2.84 Å) and 17.5 Mn–Mn (2.84 Å) bonds per nm², for the two new faces together.", "The slab is bare and stoichiometric. A learned potential (PET-OMat) chose its cut and starting positions, from which r²SCAN relaxed it. A reconstruction may have been missed, and no other thickness was tried.", "The remaining notes are on the crystal's structure and ground state.", "r²SCAN puts the magnetic metals Cr, Fe and Co too low in energy beside many of their compounds, so one that has been made can seem unstable, most of all where that element is among its competing phases.", "r²SCAN can give a metal moments that are too large, or that the real one lacks, and can choose the wrong order.", "r²SCAN's large moments on Mn made several metals' volumes over 5% too large in our tests."], "values": {"surface_energy_J_per_m2": 2.44, "work_function_eV": 4.35, "tensile_surface_stress_averaged_over_directions_N_per_m": -1.5, "outer_atoms_move_out_from_slab_middle_A": {"Mn": -0.05, "Co": 0.07}, "moment_within_spheres_of_topmost_atoms_μB": {"Mn": 3.54, "Co": 1.77}, "their_moment_within_spheres_in_the_crystal_μB": {"Mn": 3.02, "Co": 1.15}}, "structure": {"cell": {"a": 2.841}, "sites": [["Mn", "1a", 0, 0, 0], ["Co", "1b", 0.5, 0.5, 0.5]], "relaxed_in": "r²SCAN", "starting_structure": "a calculated one from the Materials Project", "slab": {"atoms": 14, "thickness_A": 14.1, "surface_cell": {"a": 2.84, "b": 4.02, "gamma": 90.0}}}, "ground_state": {"method": "r²SCAN", "program": "dft", "energy_above_hull_meV_per_atom": 71, "magnetic_order": "ferromagnetic"}, "run_times": {"this_property": ["The learned potential PET-OMat, first guess at the structure, which DFT may not use (2 atoms): 6 s on 4 vCPUs (AMD EPYC).", "The learned potential PET-OMat, screening and relaxations of candidate slabs, 3 runs (at most 96 atoms): from 19 s (1 face) to 37 s (7 faces) on 16 vCPUs (AMD EPYC), summing to 76 s.", "r²SCAN relaxation in a fixed cell (14 atoms, 117 k-points, spin-polarised, cell with vacuum, 6 steps): 84 s on 4 vCPUs (AMD EPYC 9R45).", "r²SCAN single point, 3 runs (spin-polarised): from 20 s (2 atoms, 9,200 k-points) to 2.2 min (14 atoms, 280 k-points, cell with vacuum) on 4 vCPUs (Intel Xeon), summing to 3.5 min.", "r²SCAN relaxation in a fixed cell, 3 runs (spin-polarised, cell with vacuum): from 17 s (10 atoms, 169 k-points, 5 steps) to 73 s (28 atoms, 54 k-points, 5 steps) on 16 vCPUs (AMD EPYC), summing to 2.0 min.", "r²SCAN single point, 3 runs (spin-polarised, cell with vacuum): from 27 s (14 atoms, 196 k-points) to 94 s (28 atoms, 112 k-points) on 16 vCPUs (AMD EPYC), summing to 2.5 min.", "r²SCAN single point, 2 runs (spin-polarised): 49 s (2 atoms, 7,840 k-points) and 2.0 min (4 atoms, 4,480 k-points) on 4 vCPUs (AMD EPYC).", "Together these used 2.1 vCPU-hours.", "These runs were for 4 cuts of its faces together."]}}